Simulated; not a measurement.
{"defect": "interstitial C", "place": "1.1 Å into the amorphous SiO₂ from interface 1, 4H-SiC(1-100) under SiO₂", "stack": "SiO₂ on 4H-SiC(1-100)", "series": ["interstitial C in a stack of SiO₂ on 4H-SiC(1-100), by its depth at interface 1, 4H-SiC(1-100) under SiO₂"], "model": "The clean cell has 265 atoms and is 12.3 × 10.1 Å in the plane. It repeats 13 Å of 4H-SiC and 12 Å of amorphous SiO₂, with no vacuum. In the plane the 4H-SiC has r²SCAN's lattice constant (a = 3.078 Å). The film is one small, fully bonded network of about 2.2 g/cm³, which stands in for the glass. Interface 1 has seven Si–O, four C–Si and three C–O bonds to the film. Interface 2 has seven Si–O, five C–Si and two C–O bonds to the film. The cell is one of 48 networks that were annealed by switching bonds under a model of springs, with four H atoms on chosen sorts of site. The learned potential PET-MAD relaxed the lowest, and r²SCAN chose among eight for a low energy, a clean gap, a small field in the channel and a usual density. The cell was aged until 47 anneals and pushes with PET-MAD proposed nothing that r²SCAN put 0.01 eV lower. r²SCAN then relaxed its atoms and its period. A real interface has many local structures, and this is only one.", "method": "Plane-wave PAW DFT in our DFT code, with waves that fade out about a cutoff of 510 eV and end at 561, the one k-point (¼, ¼, ¼) and 0.01 eV of Gaussian smearing. The meta-GGA r²SCAN and the screened hybrid HSE06 each relaxed all the atoms, at a fixed lattice. The learned potential PET-MAD, which knows no charge, relaxed 109 starts near this site and proposed 16 forms. Rough neutral single points, and then the relaxed states' orbitals, suggested which charges could be stable with the Fermi level between about -1.6 and 4.7 eV on HSE06's scale below. No charge past ±4 was tried, nor past ±2 in a cell that differs from the clean one only by an O atom or an added H. r²SCAN relaxed the likeliest forms, and some that were built by rule, with the charge +2, +1, 0, −1, −2, −3 or −4. In each charge that it held, it also relaxed any new form among the lowest two that another learned potential found from those forms and 32 or more distortions. That search had two rounds, whose starts and forms are counted together, repeats included. The second had more and other distortions, and handed up to twice as many forms to r²SCAN. HSE06 relaxed the lowest of them and further starts, with the charge +2, +1, 0, −1 or −2. Each charge's lowest state was then solved again, in every functional, with a free spin and a search for lower electronic states. A charge counts only if it stays at the defect. Its periodic images are removed by this study's own solution of Komsa and Pasquarello's model, with a Gaussian charge and a fitted dipole between layers of calculated permittivity, lined up at the far atoms. As a check, HSE06 relaxed each state again in a cell of twice the area, without that search. A layer's band edges are calculated apart, in the same functional on a k-mesh, and lined up by the potential at its inner atoms. They are the bulk material's, and lack a thin layer's confinement, though a monolayer's are those of the lone sheet. A crystal's have r²SCAN's shift from spin–orbit coupling, which nothing else has, and a glass's lie in the tails of its bands. No energy has vibrations or temperature.", "known_errors": "Against 10 measured levels of dangling bonds at Si and SiC under SiO₂, HSE06 was 0.58 eV off on average (28% of the gap). That failed our check, as it did no better between like cases than predicting no change. On Si its +1/0 levels were on average 0.31 eV too low (28%), and its 0/−1 levels 0.13 eV too high (12%). On SiC those of a C adatom over a second-layer C, which may not be the measured centre, were 2.01 eV too high (62%). On the hollow site, which was tried afterwards, its +1/0 level was 0.43 eV too low (13%), and its 0/−1 level 0.92 eV too high (28%). Against 46 measured levels of main-group defects in bulk crystals, placed in the middle of such stacks' channels, HSE06 gave a value for 43, and was 0.13 eV off on average (7% of the gap). That missed our marks, but beat predicting no change between like cases. Against 24 measured levels of transition metals placed likewise, HSE06 was 0.18 eV off on average (13% of the gap). That passed our check. Against 9 measured levels in insulators, which are less surely assigned, HSE06 gave a value for 7, and was 0.54 eV off on average (8% of the insulator's calculated gap), mostly too low. That missed our marks, but beat predicting no change between like cases. Against 36 measured valence offsets at insulators, HSE06 was 0.73 eV off on average (36% of their size), mostly too low. That missed our marks, but beat predicting no change between like cases. HSE06's isotropic hyperfine couplings were a median of 22% from 9 measured ones. That missed our marks, but beat predicting no change between like cases. A 4×4 k-mesh moved r²SCAN's formation energies of seven defects by up to 0.03 eV (about 1%) in a stack on Si that is 12 Å wide, and a Si vacancy's by 0.18 eV (about 5%) in one of 11 Å. The search for forms had one round unless the method says two, and it can miss a lower one, above all in a glass. After one round, a harder search put some charge over 0.1 eV lower in r²SCAN in 18 of 70 random defects, by 0.55 eV on average (19% of those formation energies) and up to 1.3. After two, a third round did so in 8 of 50 others, by 0.47 eV on average (23% of those formation energies) and up to 1.0. A state with fewer than two unpaired electrons had our DFT code's light search for lower electronic states, and its standard one lowered none of 180 such states. In 139 defects, VASP's r²SCAN levels on the same structures differed by 0.02 eV on average (0.8% of the first layer's HSE06 gap).", "notes": ["In HSE06 these atoms have left their sites in the clean stack, by up to 1.6 Å: in charge +2, +1, 0, −1 and −2, O200. The energies and levels of such a charge include that rearrangement.", "In HSE06's charge +1, 0, −1 and −2 the defect's rebonding has left C159 short of a bond, about 6 Å away and 0.5 Å into the 4H-SiC from interface 1, 4H-SiC(1-100) under SiO₂. In charge +1 an unpaired electron is centred there. A carrier on such an atom counts as staying at the defect, but the place given and the model of the images don't follow it there. ", "The defect may have further levels in its own layer's wider gap, since a charge whose orbital lies in the bands of 4H-SiC can't be kept on it here.", "At a level outside the gap of 4H-SiC, one of the two charges would in time give its carrier to those bands. It stays at the defect here, since this thin cell's gap is wider or its own atoms hold it."], "conventions": "Edges, levels and orbitals count from each functional's own valence edge of 4H-SiC, where that layer comes nearest to the defect. A formation energy has the Fermi level there, and exchanges atoms with graphite. A solid element has its r²SCAN structure, a dense k-mesh, and no spin unless it's Cr, Mn, Fe, Co or Ni. Atoms keep their numbers in the clean stack. The near atoms' places count from the defect's centre, with z across the layers. Each is at its periodic image nearest that, so a bond may cross the cell's edge. An IAO charge is an atom's charge in our DFT code's intrinsic atomic orbitals. A distortion includes any shift of whole layers against each other, which so small a cell can exaggerate.", "band_edges_eV": {"HSE06": {"4H-SiC": {"valence": 0.0, "conduction": 3.13}, "amorphous SiO₂": {"valence": -2.18, "conduction": 5.3}}, "HISS": {"4H-SiC": {"valence": 0.0, "conduction": 3.67}, "amorphous SiO₂": {"valence": -2.51, "conduction": 6.03}}, "TASK": {"4H-SiC": {"valence": 0.0, "conduction": 2.96}, "amorphous SiO₂": {"valence": -1.98, "conduction": 6.51}}, "r²SCAN": {"4H-SiC": {"valence": 0.0, "conduction": 2.6}, "amorphous SiO₂": {"valence": -1.75, "conduction": 4.61}}, "G₀W₀ from HSE06, in the bulk crystal, on HSE06's scale, with no like correction to the defect's levels": {"known_error": "G₀W₀'s edges aren't shown to be better than the hybrids'. It has no vertex terms or vibrations, its gap of Si is 1.41 eV, or 26% over the 1.12 measured at room temperature, and a start from r²SCAN made seven crystals' gaps 6 to 15% narrower.", "4H-SiC": {"valence": -0.68, "conduction": 3.01}}}, "lowest held charges as the Fermi level rises through the gap of 4H-SiC": {"HSE06": ["+1", "0", "−1"], "HISS": ["+1", "0", "−1"], "TASK": ["+1", "0", "−1"], "r²SCAN": ["+1", "0", "−1"]}, "charge_transition_levels": [{"charges": "+2/+1", "eV": {"HSE06": -0.19, "HISS": -0.1, "TASK": -0.74, "r²SCAN": -0.77}, "against 4H-SiC": {"under the valence edge": ["HSE06", "HISS", "TASK", "r²SCAN"]}, "in_HSE06": {"both_charges_can_be_the_lowest": true, "mass_weighted_distortion_angstrom_root_u": 4.9, "that without the shift of the whole 4H-SiC against the rest": 4.3, "note": "The two charges differ in their bonds, so the distortion and any relaxation energy include that rebonding, which may have a barrier.", "from the edges of 4H-SiC, eV": {"over_valence": -0.19, "under_conduction": 3.32}, "from the edges of amorphous SiO₂, eV": {"over_valence": 1.99, "under_conduction": 5.48}, "at the fixed atoms of charge +2": {"vertical_level_eV": 2.98, "relaxation_energy_eV": 3.17}, "eV in a cell of twice the area": -0.12}}, {"charges": "+1/0", "eV": {"HSE06": 1.5, "HISS": 1.94, "TASK": 1.12, "r²SCAN": 1.15}, "against 4H-SiC": {"in the gap": ["HSE06", "HISS", "TASK", "r²SCAN"]}, "in_HSE06": {"both_charges_can_be_the_lowest": true, "mass_weighted_distortion_angstrom_root_u": 1.6, "from the edges of 4H-SiC, eV": {"over_valence": 1.5, "under_conduction": 1.63}, "from the edges of amorphous SiO₂, eV": {"over_valence": 3.68, "under_conduction": 3.79}, "at the fixed atoms of charge +1": {"vertical_level_eV": 2.15, "relaxation_energy_eV": 0.65}, "eV in a cell of twice the area": 1.58}}, {"charges": "0/−1", "eV": {"HSE06": 2.77, "HISS": 3.05, "TASK": 2.59, "r²SCAN": 2.33}, "against 4H-SiC": {"in the gap": ["HSE06", "HISS", "TASK", "r²SCAN"]}, "in_HSE06": {"both_charges_can_be_the_lowest": true, "mass_weighted_distortion_angstrom_root_u": 2.0, "from the edges of 4H-SiC, eV": {"over_valence": 2.77, "under_conduction": 0.36}, "from the edges of amorphous SiO₂, eV": {"over_valence": 4.95, "under_conduction": 2.52}, "at the fixed atoms of charge 0": {"vertical_level_eV": 3.69}, "at the fixed atoms of charge −1": {"vertical_level_eV": 1.26, "relaxation_energy_eV": 1.52}, "eV in a cell of twice the area": 2.73}}, {"charges": "−1/−2", "eV": {"HSE06": 3.47, "HISS": 3.89, "TASK": 3.01, "r²SCAN": 2.99}, "against 4H-SiC": {"over the conduction edge": ["HSE06", "HISS", "TASK", "r²SCAN"]}, "in_HSE06": {"both_charges_can_be_the_lowest": true, "mass_weighted_distortion_angstrom_root_u": 5.8, "note": "The two charges differ in their bonds, so the distortion and any relaxation energy include that rebonding, which may have a barrier.", "from the edges of 4H-SiC, eV": {"over_valence": 3.47, "under_conduction": -0.34}, "from the edges of amorphous SiO₂, eV": {"over_valence": 5.65, "under_conduction": 1.83}, "at the fixed atoms of charge −2": {"vertical_level_eV": 1.61, "relaxation_energy_eV": 1.86}, "eV in a cell of twice the area": 3.47}}], "U = E(q+1) + E(q−1) − 2E(q), in eV, by q": {"+1": {"HSE06": 1.69, "HISS": 2.04, "TASK": 1.86, "r²SCAN": 1.92}, "0": {"HSE06": 1.27, "HISS": 1.11, "TASK": 1.48, "r²SCAN": 1.18}, "−1": {"HSE06": 0.7, "HISS": 0.84, "TASK": 0.42, "r²SCAN": 0.66}}, "charge_states": [{"charge": "+2", "formation_energy_eV": {"HSE06": -0.08, "HISS": -0.55, "r²SCAN": 0.5}, "in_HSE06": {"net_spin_moment_mu_B": 0, "atoms": [{"atom": "C266", "bonds_angstrom": {"O200": 1.131, "C155": 1.337}, "bond_angles_degrees": [174.6], "iao_charge": 0.55}, {"atom": "C155", "bonds_angstrom": {"C266": 1.337, "Si141": 1.961, "Si137": 1.988, "Si153": 1.995}, "bond_angles_degrees": [100.8, 106.6, 108.4, 110.6, 113.0, 117.5], "iao_charge": -0.79, "iao_charge_in_the_clean_stack": -0.59}, {"atom": "O200", "bonds_angstrom": {"C266": 1.131}, "iao_charge": -0.17, "iao_charge_in_the_clean_stack": -0.66}, {"atom": "Si180", "bonds_angstrom": {"O211": 1.583, "O230": 1.64, "C156": 1.782, "O225": 1.933}, "bond_angles_degrees": [96.1, 105.4, 112.2, 112.8, 114.4, 116.2], "iao_charge": 1.62, "iao_charge_in_the_clean_stack": 1.63}], "new_bonds_angstrom": {"C155–C266": 1.34, "Si180–O225": 1.93, "O200–C266": 1.13}, "broken_bonds_angstrom": {"C155–O200": 2.47, "Si180–O200": 3.8}, "largest_move_of_a_host_atom_angstrom": {"within 5 Å": 1.43, "beyond": 0.48}, "included_correction_for_periodic_images_eV": 0.55, "near_atoms_angstrom": {"C266": [0.06, 0.0, 0.03], "O200": [-0.08, 0.14, 1.14], "C155": [0.16, -0.26, -1.28], "Si153": [0.19, -2.26, -1.26], "Si137": [-1.49, 0.48, -2.12], "O257": [0.37, -2.66, 0.29], "O249": [0.32, 2.77, 0.21], "Si141": [1.71, 0.44, -2.24], "H161": [-2.99, 0.21, -0.2], "C160": [-2.97, -0.2, -1.22], "O211": [3.06, -0.14, 1.43], "C138": [-1.4, 2.34, -2.01], "Si173": [-1.19, 3.17, -0.31], "Si169": [1.74, 3.0, -0.52], "C156": [3.23, -0.21, -1.42], "Si180": [3.55, 0.61, 0.13], "O230": [2.92, 2.12, 0.23], "O225": [5.47, 0.63, -0.05]}}, "change of HSE06's formation energy in a cell of twice the area, eV": -0.07}, {"charge": "+1", "formation_energy_eV": {"HSE06": -0.27, "HISS": -0.65, "r²SCAN": -0.27}, "in_HSE06": {"net_spin_moment_mu_B": 1, "atoms": [{"atom": "C266", "bonds_angstrom": {"O200": 1.132, "C155": 1.337}, "bond_angles_degrees": [173.8], "iao_charge": 0.56}, {"atom": "C159", "bonds_angstrom": {"Si157": 1.805, "Si149": 1.817, "Si142": 1.828}, "bond_angles_degrees": [114.3, 115.6, 115.8], "iao_charge": -0.85, "iao_charge_in_the_clean_stack": -0.61}, {"atom": "C155", "bonds_angstrom": {"C266": 1.337, "Si141": 1.96, "Si137": 1.98, "Si153": 1.986}, "bond_angles_degrees": [101.3, 104.3, 108.8, 110.7, 112.6, 119.0], "iao_charge": -0.8, "iao_charge_in_the_clean_stack": -0.59}, {"atom": "O200", "bonds_angstrom": {"C266": 1.132}, "iao_charge": -0.18, "iao_charge_in_the_clean_stack": -0.66}, {"atom": "O225", "bonds_angstrom": {"Si180": 1.632, "Si192": 1.664}, "bond_angles_degrees": [114.4], "iao_charge": -0.89, "iao_charge_in_the_clean_stack": -0.65}, {"atom": "Si180", "bonds_angstrom": {"O211": 1.604, "O225": 1.632, "O230": 1.657, "C156": 1.824}, "bond_angles_degrees": [103.7, 103.9, 105.6, 111.4, 115.6, 117.0], "iao_charge": 1.64, "iao_charge_in_the_clean_stack": 1.63}], "new_bonds_angstrom": {"C155–C266": 1.34, "Si180–O225": 1.63, "O200–C266": 1.13}, "broken_bonds_angstrom": {"C155–O200": 2.46, "C159–O225": 2.53, "Si180–O200": 3.82}, "largest_move_of_a_host_atom_angstrom": {"within 5 Å": 1.49, "beyond": 1.01}, "hirshfeld_spins": {"C159": 0.58}, "hyperfine_couplings_MHz": [{"atom": "C159", "isotope": "C-13", "isotropic": 107.7, "principal_values": [42.1, 42.4, 238.6]}, {"atom": "O225", "isotope": "O-17", "isotropic": -42.4, "principal_values": [-60.9, -33.2, -33.0]}, {"atom": "Si157", "isotope": "Si-29", "isotropic": 32.2, "principal_values": [26.1, 33.8, 36.8]}, {"atom": "Si149", "isotope": "Si-29", "isotropic": 33.1, "principal_values": [31.1, 32.9, 35.2]}], "localised_orbitals": [{"eV": 1.96, "spin": "down", "filling": 0.0, "share_on_the_near_atoms": 0.69, "largest_shares": {"C159": 0.53}}, {"eV": 3.12, "spin": "up", "filling": 0.0, "share_on_the_near_atoms": 0.61, "largest_shares": {"C266": 0.21, "O200": 0.12, "Si153": 0.07, "C155": 0.06}}, {"eV": 3.12, "spin": "down", "filling": 0.0, "share_on_the_near_atoms": 0.61, "largest_shares": {"C266": 0.21, "O200": 0.12, "Si153": 0.07, "C155": 0.06}}], "included_correction_for_periodic_images_eV": 0.14, "near_atoms_angstrom": {"C266": [0.02, 0.0, 0.01], "O200": [-0.22, 0.17, 1.11], "C155": [0.18, -0.27, -1.29], "Si153": [0.21, -2.26, -1.26], "Si137": [-1.46, 0.45, -2.14], "O257": [0.35, -2.63, 0.29], "O249": [0.27, 2.79, 0.21], "Si141": [1.75, 0.44, -2.22], "H161": [-3.01, 0.18, -0.26], "O211": [2.73, -0.08, 1.42], "C160": [-2.93, -0.24, -1.27], "C138": [-1.39, 2.32, -2.02], "Si173": [-1.23, 3.16, -0.32], "Si169": [1.69, 3.03, -0.52], "C156": [3.23, -0.2, -1.37], "Si180": [3.46, 0.68, 0.21], "O230": [2.84, 2.22, 0.27], "Si149": [-4.45, 0.36, -2.21], "O225": [5.08, 0.86, 0.32], "Si142": [4.78, 0.39, -2.27], "Si192": [5.67, 2.26, -0.35], "C159": [-6.0, -0.32, -1.56], "Si157": [-6.0, -2.11, -1.33]}}, "change of HSE06's formation energy in a cell of twice the area, eV": -0.01, "higher_forms_without_the_electronic_search": {"r²SCAN": [{"eV_higher": 1.49, "net_spin_moment_mu_B": 1, "new_bonds_angstrom": {"C155–C266": 1.49, "Si180–C266": 2.02, "O200–C266": 1.2}, "broken_bonds_angstrom": {"C155–O200": 2.41, "Si180–O200": 2.85}}, {"eV_higher": 1.69, "net_spin_moment_mu_B": 1, "new_bonds_angstrom": {"C155–C266": 1.39, "O200–C266": 1.24}, "broken_bonds_angstrom": {"C155–O200": 2.4}}, {"eV_higher": 2.36, "net_spin_moment_mu_B": 1, "new_bonds_angstrom": {"C155–C266": 1.47, "Si180–O225": 1.95, "O200–C266": 1.18}, "broken_bonds_angstrom": {"C155–O200": 2.46, "Si180–O200": 3.47}}]}}, {"charge": "0", "formation_energy_eV": {"HSE06": 1.23, "HISS": 1.29, "r²SCAN": 0.88}, "in_HSE06": {"net_spin_moment_mu_B": 0, "atoms": [{"atom": "C266", "bonds_angstrom": {"O200": 1.133, "C155": 1.334}, "bond_angles_degrees": [173.5], "iao_charge": 0.55}, {"atom": "C155", "bonds_angstrom": {"C266": 1.334, "Si141": 1.965, "Si153": 1.984, "Si137": 1.99}, "bond_angles_degrees": [101.3, 103.3, 109.4, 110.6, 112.4, 119.5], "iao_charge": -0.79, "iao_charge_in_the_clean_stack": -0.59}, {"atom": "O200", "bonds_angstrom": {"C266": 1.133}, "iao_charge": -0.19, "iao_charge_in_the_clean_stack": -0.66}, {"atom": "C159", "bonds_angstrom": {"Si157": 1.754, "Si149": 1.761, "Si142": 1.778}, "bond_angles_degrees": [112.3, 113.1, 114.2], "iao_charge": -1.23, "iao_charge_in_the_clean_stack": -0.61}, {"atom": "O225", "bonds_angstrom": {"Si180": 1.606, "Si192": 1.664}, "bond_angles_degrees": [115.4], "iao_charge": -0.9, "iao_charge_in_the_clean_stack": -0.65}, {"atom": "Si180", "bonds_angstrom": {"O225": 1.606, "O211": 1.612, "O230": 1.662, "C156": 1.825}, "bond_angles_degrees": [102.8, 105.0, 107.0, 112.0, 114.0, 116.1], "iao_charge": 1.63, "iao_charge_in_the_clean_stack": 1.63}], "new_bonds_angstrom": {"C155–C266": 1.33, "Si180–O225": 1.61, "O200–C266": 1.13}, "broken_bonds_angstrom": {"C155–O200": 2.46, "C159–O225": 2.62, "Si180–O200": 3.83}, "largest_move_of_a_host_atom_angstrom": {"within 5 Å": 1.51, "beyond": 1.14}, "included_correction_for_periodic_images_eV": 0.0, "near_atoms_angstrom": {"C266": [0.0, 0.0, 0.0], "O200": [-0.26, 0.16, 1.09], "C155": [0.18, -0.27, -1.29], "Si153": [0.21, -2.26, -1.27], "Si137": [-1.47, 0.45, -2.15], "O257": [0.35, -2.64, 0.29], "O249": [0.25, 2.8, 0.21], "Si141": [1.76, 0.43, -2.22], "O211": [2.66, -0.07, 1.43], "H161": [-3.03, 0.18, -0.28], "C160": [-2.93, -0.24, -1.29], "C138": [-1.39, 2.32, -2.03], "Si173": [-1.24, 3.16, -0.33], "Si169": [1.68, 3.03, -0.52], "Si180": [3.43, 0.68, 0.22], "C156": [3.24, -0.2, -1.36], "O230": [2.81, 2.22, 0.29], "Si149": [-4.5, 0.33, -2.21], "O225": [5.01, 0.86, 0.47], "Si142": [4.84, 0.35, -2.26], "Si192": [5.72, 2.13, -0.34], "C159": [-5.99, -0.27, -1.49], "Si157": [-5.99, -2.02, -1.31]}}, "change of HSE06's formation energy in a cell of twice the area, eV": 0.07, "higher_forms_without_the_electronic_search": {"r²SCAN": [{"eV_higher": 0.31, "net_spin_moment_mu_B": 0, "new_bonds_angstrom": {"C155–C266": 1.51, "Si180–C266": 1.96, "O200–C266": 1.22}, "broken_bonds_angstrom": {"C155–O200": 2.4, "Si180–O200": 2.83}}, {"eV_higher": 1.62, "net_spin_moment_mu_B": 0, "new_bonds_angstrom": {"C155–C266": 1.48, "O200–C266": 1.31}, "broken_bonds_angstrom": {"C155–O200": 2.33}}, {"eV_higher": 2.79, "net_spin_moment_mu_B": 0, "new_bonds_angstrom": {"C155–Si180": 2.14, "O200–C266": 1.13}, "broken_bonds_angstrom": {"C155–O200": 2.79, "Si180–O200": 3.48}}]}}, {"charge": "−1", "formation_energy_eV": {"HSE06": 4.0, "HISS": 4.35, "r²SCAN": 3.21}, "in_HSE06": {"net_spin_moment_mu_B": 1, "atoms": [{"atom": "C266", "bonds_angstrom": {"O200": 1.182, "C155": 1.464}, "bond_angles_degrees": [132.0], "iao_charge": 0.27}, {"atom": "C155", "bonds_angstrom": {"C266": 1.464, "Si141": 1.894, "Si137": 1.906, "Si153": 1.907}, "bond_angles_degrees": [106.9, 107.8, 108.1, 110.6, 111.1, 112.1], "iao_charge": -0.85, "iao_charge_in_the_clean_stack": -0.59}, {"atom": "O200", "bonds_angstrom": {"C266": 1.182}, "iao_charge": -0.35, "iao_charge_in_the_clean_stack": -0.66}, {"atom": "C159", "bonds_angstrom": {"Si157": 1.752, "Si149": 1.763, "Si142": 1.779}, "bond_angles_degrees": [112.2, 113.0, 115.2], "iao_charge": -1.23, "iao_charge_in_the_clean_stack": -0.61}, {"atom": "O225", "bonds_angstrom": {"Si180": 1.615, "Si192": 1.658}, "bond_angles_degrees": [116.2], "iao_charge": -0.91, "iao_charge_in_the_clean_stack": -0.65}, {"atom": "Si180", "bonds_angstrom": {"O211": 1.612, "O225": 1.615, "O230": 1.664, "C156": 1.823}, "bond_angles_degrees": [103.6, 104.7, 106.4, 110.5, 113.9, 117.2], "iao_charge": 1.62, "iao_charge_in_the_clean_stack": 1.63}], "new_bonds_angstrom": {"C155–C266": 1.46, "Si180–O225": 1.62, "O200–C266": 1.18}, "broken_bonds_angstrom": {"C155–O200": 2.42, "C159–O225": 2.63, "Si180–O200": 4.04}, "largest_move_of_a_host_atom_angstrom": {"within 5 Å": 1.63, "beyond": 0.38}, "hirshfeld_spins": {"C266": 0.47, "O200": 0.23, "C155": 0.11}, "hyperfine_couplings_MHz": [{"atom": "C266", "isotope": "C-13", "isotropic": 349.3, "principal_values": [297.6, 302.0, 448.3]}, {"atom": "C155", "isotope": "C-13", "isotropic": 116.1, "principal_values": [101.5, 104.0, 142.7]}, {"atom": "O200", "isotope": "O-17", "isotropic": -37.1, "principal_values": [-126.4, 3.7, 11.2]}, {"atom": "Si141", "isotope": "Si-29", "isotropic": -32.3, "principal_values": [-35.1, -31.0, -30.8]}], "localised_orbitals": [{"eV": 1.59, "spin": "up", "filling": 1.0, "share_on_the_near_atoms": 0.79, "largest_shares": {"C266": 0.36, "O200": 0.21, "C155": 0.12, "C159": 0.07}}, {"eV": 4.54, "spin": "down", "filling": 0.0, "share_on_the_near_atoms": 0.5, "largest_shares": {"C266": 0.21, "O200": 0.09, "C155": 0.06}}], "included_correction_for_periodic_images_eV": 0.11, "near_atoms_angstrom": {"C266": [0.24, 0.19, 0.07], "O200": [-0.52, 0.08, 0.97], "C155": [0.18, -0.27, -1.32], "Si153": [0.2, -2.18, -1.27], "Si137": [-1.41, 0.41, -2.1], "O257": [0.36, -2.65, 0.26], "Si141": [1.71, 0.41, -2.21], "O249": [0.24, 2.88, 0.24], "H161": [-3.01, 0.17, -0.28], "O211": [2.74, -0.1, 1.46], "C160": [-2.93, -0.25, -1.3], "C138": [-1.39, 2.31, -2.02], "Si173": [-1.25, 3.16, -0.33], "Si180": [3.41, 0.67, 0.22], "Si169": [1.67, 3.02, -0.51], "C156": [3.23, -0.2, -1.37], "O230": [2.8, 2.22, 0.31], "Si149": [-4.49, 0.32, -2.2], "O225": [4.99, 0.87, 0.46], "Si142": [4.83, 0.35, -2.25], "Si192": [5.7, 2.13, -0.34], "C159": [-5.99, -0.27, -1.5], "Si157": [-5.99, -2.02, -1.32]}}, "change of HSE06's formation energy in a cell of twice the area, eV": 0.03, "higher_forms_without_the_electronic_search": {"r²SCAN": [{"eV_higher": 0.41, "net_spin_moment_mu_B": 1, "new_bonds_angstrom": {"C155–C266": 1.46, "Si180–O225": 1.61, "O200–C266": 1.18}, "broken_bonds_angstrom": {"C155–O200": 2.48, "C159–O225": 2.63, "Si180–O200": 3.43}}, {"eV_higher": 1.02, "net_spin_moment_mu_B": 1, "new_bonds_angstrom": {"Si180–O225": 1.65, "O200–C266": 1.14}, "broken_bonds_angstrom": {"C155–O200": 2.88, "C159–O225": 2.56, "Si180–O200": 3.76}}, {"eV_higher": 1.08, "net_spin_moment_mu_B": 1, "new_bonds_angstrom": {"C155–C266": 1.53, "Si180–C266": 1.87, "O200–C266": 1.26}, "broken_bonds_angstrom": {"C155–O200": 2.43, "Si180–O200": 2.8}}, {"eV_higher": 2.38, "net_spin_moment_mu_B": 1, "new_bonds_angstrom": {"C155–C266": 1.51, "O200–C266": 1.39}, "broken_bonds_angstrom": {"C155–O200": 2.35}}]}}, {"charge": "−2", "formation_energy_eV": {"HSE06": 7.48, "HISS": 8.24, "r²SCAN": 6.2}, "in_HSE06": {"net_spin_moment_mu_B": 0, "atoms": [{"atom": "C266", "bonds_angstrom": {"O200": 1.131}, "iao_charge": 0.14}, {"atom": "C155", "bonds_angstrom": {"Si141": 1.791, "Si153": 1.791, "Si137": 1.802}, "bond_angles_degrees": [113.0, 113.6, 115.6], "iao_charge": -1.18, "iao_charge_in_the_clean_stack": -0.59}, {"atom": "O200", "bonds_angstrom": {"C266": 1.131}, "iao_charge": -0.24, "iao_charge_in_the_clean_stack": -0.66}, {"atom": "C159", "bonds_angstrom": {"Si157": 1.763, "Si149": 1.772, "Si142": 1.787}, "bond_angles_degrees": [111.1, 111.8, 115.6], "iao_charge": -1.23, "iao_charge_in_the_clean_stack": -0.61}, {"atom": "O225", "bonds_angstrom": {"Si180": 1.617, "Si192": 1.666}, "bond_angles_degrees": [115.9], "iao_charge": -0.91, "iao_charge_in_the_clean_stack": -0.65}, {"atom": "Si180", "bonds_angstrom": {"O211": 1.616, "O225": 1.617, "O230": 1.662, "C156": 1.814}, "bond_angles_degrees": [102.9, 103.8, 106.6, 110.4, 115.0, 117.6], "iao_charge": 1.63, "iao_charge_in_the_clean_stack": 1.63}], "new_bonds_angstrom": {"Si180–O225": 1.62, "O200–C266": 1.13}, "broken_bonds_angstrom": {"C155–O200": 2.94, "C159–O225": 2.62, "Si180–O200": 3.73}, "largest_move_of_a_host_atom_angstrom": {"within 5 Å": 1.68, "beyond": 1.18}, "localised_orbitals": [{"eV": 1.98, "spin": "both", "filling": 1.0, "share_on_the_near_atoms": 0.63, "largest_shares": {"C155": 0.43, "C159": 0.08, "C266": 0.07}}], "included_correction_for_periodic_images_eV": 0.34, "near_atoms_angstrom": {"C266": [-0.7, -0.33, 0.85], "O200": [-0.15, 0.52, 1.36], "C155": [0.18, -0.31, -1.44], "Si153": [0.22, -2.1, -1.29], "Si137": [-1.34, 0.38, -2.09], "Si141": [1.65, 0.38, -2.19], "O257": [0.42, -2.77, 0.2], "O249": [0.25, 2.88, 0.22], "O211": [2.67, -0.1, 1.44], "H161": [-3.02, 0.18, -0.32], "C160": [-2.93, -0.24, -1.32], "C138": [-1.39, 2.31, -2.04], "Si173": [-1.24, 3.14, -0.35], "Si180": [3.38, 0.65, 0.19], "Si169": [1.67, 3.02, -0.54], "C156": [3.23, -0.21, -1.4], "O230": [2.78, 2.2, 0.3], "Si149": [-4.48, 0.32, -2.22], "O225": [4.96, 0.83, 0.47], "Si142": [4.82, 0.34, -2.27], "Si192": [5.72, 2.06, -0.37], "C159": [-5.99, -0.25, -1.5], "Si157": [-5.99, -2.0, -1.33]}}, "change of HSE06's formation energy in a cell of twice the area, eV": 0.03, "higher_forms_without_the_electronic_search": {"HSE06": [{"eV_higher": 0.07, "net_spin_moment_mu_B": 0, "new_bonds_angstrom": {"C155–C266": 1.57, "Si180–O225": 1.72, "Si180–C266": 2.28, "O200–C266": 1.21}, "broken_bonds_angstrom": {"C155–O200": 2.4, "C159–O225": 2.68, "Si180–O200": 3.11}}], "r²SCAN": [{"eV_higher": 0.15, "net_spin_moment_mu_B": 0, "new_bonds_angstrom": {"C155–C266": 1.59, "Si180–O225": 1.72, "O200–C266": 1.22}, "broken_bonds_angstrom": {"C155–O200": 2.41, "C159–O225": 2.68, "Si180–O200": 3.14}}]}}], "to_add_to_HSE06's_formation_energies_eV": {"with C from 4H-SiC that is in equilibrium with the element Si": 0.55}, "charges_tried_and_not_held": {"r²SCAN": {"−3": "an electron lay in the stack's own empty states, wholly or in part", "−4": "the charge or a change of bonds went elsewhere in the stack"}}, "agreement_of_the_functionals": {"formation_energies_of_one_sign": "4 of 5"}, "run_times": ["r²SCAN relaxation in our DFT code, 39 runs (265 to 266 atoms): 40 to 1,733 s each on 16 vCPUs (AMD EPYC, AMD EPYC 9755, Intel Xeon, Intel Xeon 6975P-C).", "search of the defect's forms with the learned potential PET-MAD, 2 runs (266 atoms): 626 to 940 s each on 16 vCPUs (AMD EPYC, Intel Xeon).", "r²SCAN single point with a search for lower states in our DFT code, 8 runs (265 to 266 atoms): 95 to 514 s each on 16 vCPUs (AMD EPYC, AMD EPYC 9755, Intel Xeon).", "r²SCAN rough single points on the proposed forms in our DFT code, 5 runs (266 atoms): 16 to 131 s each on 16 vCPUs (AMD EPYC, AMD EPYC 9755, Intel Xeon).", "relaxations with a learned potential, and not DFT, 10 runs (266 atoms): 7 to 19 s each on one shared H100.", "HSE06 relaxation in our DFT code, 7 runs (265 to 266 atoms): 244 to 1,802 s each on 16 vCPUs (AMD EPYC, Intel Xeon).", "HSE06 single point with a search for lower states in our DFT code (265 atoms): 29 s on one H200.", "HSE06 single point with a search for lower states in our DFT code, 5 runs (266 atoms): 425 to 1,154 s each on 32 vCPUs (AMD EPYC, Intel Xeon).", "HISS single point with a search for lower states in our DFT code, 6 runs (265 to 266 atoms): 44 to 60 s each on one H100.", "TASK single point with a search for lower states in our DFT code, 3 runs (265 to 266 atoms): 78 to 297 s each on 16 vCPUs (AMD EPYC, Intel Xeon).", "TASK single point with a search for lower states in our DFT code, 3 runs (266 atoms): 11 to 14 s each on one H100.", "HSE06 single point with a search for lower states in our DFT code, 5 runs (266 atoms): 29 to 42 s each on one H100.", "r²SCAN relaxation in our DFT code (265 atoms): 14 s on one H100.", "HSE06 relaxation in our DFT code, 6 runs (530 to 531 atoms): 26 to 74 s each on one H100."]}